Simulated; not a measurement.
{"formula": "Li2EuGeS4", "space_group": "I-42m", "property": "relaxed structure and ground state", "method": {"name": "r²SCAN+D4", "program": "dft", "in_general": "The crystal is relaxed with density functional theory in a plane-wave PAW code, using r²SCAN+D4, with spin. That is r²SCAN, a meta-GGA functional, with the D4 correction for dispersion forces. DFT starts from a learned potential's guess (PET-MAD or PET-OMat) where that lies near the starting structure, and from the starting structure too where the guess goes far. A few collinear magnetic orders are tried wherever a moment survives, and the relaxation keeps the starting symmetry unless such an order lowers it. All this is at 0 K, for perfectly ordered crystals, without zero-point energy, spin–orbit coupling or a Hubbard U. D4 adds an attraction between pairs of atoms, whose strength goes by their elements, their numbers of neighbours and their estimated charges, and a term for triples. For many elements the pairs' strength can change abruptly with the number of neighbours, which put steps of up to 40 meV per atom in the energies of their measured crystals as we scaled the cells. Such steps turned up with Be, Na, Mg, K, Ca, Cr, Mn, Fe, Co, Ni, Rb, Sr, Tc, Ru, Pd, In, Sn, Cs, Ba, Eu, Re, Os, Tl and Pb, though seldom with some of them. Smaller ones, of up to about 7 meV per atom, also turned up with some of the other elements, most often Mo and W.", "caveats": ["r²SCAN can make the volume of a compound of divalent Eu 5% too small. It also binds trivalent Eu too weakly, by about 0.6 eV for each Eu atom beyond its usual error, in our test against measurement."]}, "notes": ["r²SCAN can make the volume of a compound of divalent Eu 5% too small. It also binds trivalent Eu too weakly, by about 0.6 eV for each Eu atom beyond its usual error, in our test against measurement.", "The dispersion term of r²SCAN+D4 can change abruptly with an atom's number of neighbours. As we scaled measured crystals' cells, this put steps of up to 4 meV per atom in the energies of some with Eu. We didn't check this crystal or its elements' references for such a step. One could make its cell and energy wrong."], "values": {"volume_Å3_per_atom": 20.26, "density_g_per_cm3": 3.76, "formation_energy_eV_per_atom": -1.43, "band_gap_eV": 0.34, "least_direct_gap_eV": 0.37, "magnetic_order": "antiferromagnetic", "net_spin_moment_μB_per_formula_unit": 0.0, "largest_atomic_spin_moment_μB": 6.87}, "structure": {"cell": {"a": 6.514, "c": 7.64}, "sites": [["Li", "4d", 0, 0.5, 0.25], ["Eu", "2a", 0, 0, 0], ["Ge", "2b", 0, 0, 0.5], ["S", "8i", 0.198, 0.198, 0.3355]], "relaxed_in": "r²SCAN+D4", "starting_structure": "a measured one from the Crystallography Open Database", "before_relaxation": {"space_group": "I-42m", "cell": {"a": 6.545, "c": 7.696}, "sites": [["Li", "4d", 0, 0.5, 0.25], ["Eu", "2a", 0, 0, 0], ["Ge", "2b", 0, 0, 0.5], ["S", "8i", 0.1964, 0.1964, 0.3364]]}}, "measured": ["Measured at an unlisted temperature: a = 6.545 Å and c = 7.696 Å (Aitken et al., Chemistry of Materials, 2001; COD 4000111). The relaxed volume is 1.7% smaller. In the measured cell, the relaxed fractional coordinates put every atom within 0.02 Å of its measured place."], "notes_on_the_results": {"notes": ["Relaxed Li₂EuGeS₄: space group I-42m, 8 atoms in the primitive cell, 20.26 Å³ per atom, 3.76 g/cm³", "Neighbours: Li has 4 S at 2.44 Å [LiS₄, with angles of 94 and 149°]. Eu has 8 S (4 at 3.05 and 4 at 3.15 Å) [EuS₈ triangular dodecahedron]. Ge has 4 S at 2.21 Å [GeS₄ tetrahedron]. S has 1 Ge at 2.21 Å, 2 Li at 2.44 Å and 2 Eu at 3.05 and 3.15 Å. The shortest Li–Eu distance is 3.78 Å, Li–Ge 3.78 Å, Li–Li 3.82 Å and Eu–Ge 3.82 Å.", "Formation energy: −1.430 eV per atom, from bcc Li (space group Im-3m), distorted bcc Eu (space group Cmme, antiferromagnetic in r²SCAN+D4), Ge (space group Fd-3m) and orthorhombic S₈ (space group Fddd).", "Magnetism: undecided, since the lowest states are too close to rank with confidence. One has a net moment of 7.0 μB per formula unit, and the results here are for another, which is antiferromagnetic, with no net moment. Spins are opposed in all of the Eu–Eu pairs at 5.98 Å and in none at 6.51 Å. The spins form alternating (001) layers, 3.8 Å apart. The pairs that S bridges at over 140° are Eu–S–Eu at 5.98 Å (150°), all opposed. The moments within atomic spheres, whose radii are about 0.4 of each atom's shortest bond and so grow with it, are Eu ±6.87 μB.", "This is the lowest state found from four collinear starts. On the structure relaxed from parallel spins, rougher runs with fewer k-points give the states these energies in meV per Eu, by the share of Eu–Eu pairs that are opposed: this order (all at 5.98 Å and none at 6.51 Å), −0.5; half at 5.98 Å and all at 6.51 Å, −0.4; half at 5.98 Å and half at 6.51 Å, −0.4; parallel, 0. With the full k-points, and relaxed only where that promised a gain, this state lies 0.5 meV per Eu below parallel spins. This order promised next to none, so its structure is the one to which the parallel start relaxed.", "Band gap (r²SCAN+D4): 0.34 eV, indirect. The least direct gap is 0.37 eV. That is in the zone of the magnetic cell, which is twice as large as the crystal's primitive cell and folds its bands. But r²SCAN puts europium's filled 4f states too high, so the real gap may be much wider."], "on_the_method": {"caveats": ["The least direct gap is 0.37 eV. That is in the zone of the magnetic cell, which is twice as large as the crystal's primitive cell and folds its bands. But r²SCAN puts europium's filled 4f states too high, so the real gap may be much wider."]}}, "run_times": {"this_calculation": ["The learned potential PET-OMat, first guess at the structure, which DFT may not use (8 atoms): 9 s on 4 vCPUs (Intel Xeon).", "r²SCAN+D4 single point, 8 runs (spin-polarised): from 10 s (8 atoms, 75 k-points) to 38 s (8 atoms, 256 k-points) on 4 vCPUs (AMD EPYC), summing to 2.8 min.", "r²SCAN+D4 single point (16 atoms, 64 k-points, spin-polarised, light settings): 6 s on 16 vCPUs (AMD EPYC).", "r²SCAN+D4 relaxation (8 atoms, 5×5×5 k-mesh, spin-polarised, 5 steps): 24 s on 4 vCPUs (AMD EPYC).", "r²SCAN+D4 single point with band energies, 2 runs (16 atoms, 128 k-points, spin-polarised): 12 s (bands at 15 k-points) and 25 s (bands at 58 k-points) on 16 vCPUs.", "Together these used 25 vCPU-minutes."]}}